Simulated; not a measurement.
{"step": "AlH* → Al* + H*", "face": "RhAl(110)", "about": "Part of a network of reactions for the thermal atomic layer deposition of RhAl on itself. The slab was cut from the crystal at rev-vdW-DF2's lattice (a = 2.990 Å), and is 6.4 Å thick, with its lowest 50% of atoms held and Al and Rh outermost. In rev-vdW-DF2 it had the lowest surface energy of 8 endings of 5 low-index faces that aren't polar, each in its smallest cell, at chemical potentials midway between those of the film's equilibria with its two neighbouring solids. In rev-vdW-DF2's tests of this slab with Cl, CO and an adatom, a finer k-mesh than the energies' moved an energy of adsorption by up to 0.04 eV (2.3%), a wider cell (where the site was the same) by 0.009 eV (0.5%), and more held layers by 0.06 eV (3.7%), where the percentages are of those energies' mean size.", "method": "Plane-wave PAW DFT in our DFT code. rev-vdW-DF2 made the structures and vibrations, from starts that learned potentials proposed, and r²SCAN+rVV10, optB88-vdW and RPBE are single points on those structures. optB88-vdW is close kin to rev-vdW-DF2, so their agreement shows little, and RPBE has no dispersion, so it binds large fragments too weakly. A star marks what is adsorbed. Each fragment is alone in its cell on a clean face, where a film that grows is crowded and rough. Energies are electronic, with no zero-point energy unless they say so. The slab is Al32Rh32, with its lowest 32 atoms held, in a cell of 1.01 nm² by 22.5 Å, with a dipole correction. Its k-mesh is 2×2 shifted for structures and 3×3 for energies, which are extrapolated from a Gaussian smearing of 0.2 eV. Each energy had a search for lower electronic states. rev-vdW-DF2's also tested for a magnet, and the other methods have spin only where it found one. Wavenumbers are with the slab held still, so by the reduced mass the stretch of a bond to one of its atoms is too low, by up to about half where that atom is much the lighter. Reactants and products are each at their lowest found, and apart, from runs that aren't among those timed here. Atoms count as bonded within 1.22 times the sum of their covalent radii plus 0.1 Å, and hollows of different stacking aren't told apart.", "search": "The learned potential PET-MAD began 18 scans and 40 guesses with the bonds half made, and refined the lowest, which it also tried at 24 other places. Another learned potential climbed from 32 copies of the lowest tops. DFT tried 1 of the lowest paths, and a lower one may exist. Moves between sites and conformers are taken to be faster than the step. One calculator jumped between all these structures, which is the likely cause of any warning on its trajectory's energy.", "known_errors": ["Against 15 barriers of small molecules on Ru, Rh, Ir and NiAl, derived from measurements (three are those of functionals that match molecular beams, one of them RPBE), the mean absolute error was 0.41 eV (46% of the mean size) in rev-vdW-DF2, 0.50 (55%) in r²SCAN+rVV10, 0.35 (39%) in optB88-vdW and 0.16 (18%) in RPBE. On average rev-vdW-DF2 put the 7 from the gas 0.56 eV (77%) too low, the 5 splittings on the surface 0.29 eV (31%) too low and the 3 recombinations 0.28 eV (22%) too high. In rev-vdW-DF2, 29 differences between them of over 0.2 eV (0.87 on average) were 58% off, and 86% had the right sign. So rev-vdW-DF2 missed our pass mark (0.2 eV and 25%, with differences under 50% off and 85% right in sign). RPBE met it. Trends between faces are barely tested. No measured case had a halogen, a precursor or a large ligand, or was on Mo or a silicide.", "In all 26 whole reactions that were checked against tabulated enthalpies (of metal halides, carbonyls and RuO₄), all four methods put the way from the gaseous precursor to the film too far uphill, by a mean 1.6 to 1.9 eV a molecule (47% to 57% of the mean size). Their spread doesn't show this error, and how it's shared among the steps is unknown.", "A random 162 steps were searched again on PET-MAD alone, about three times as hard and from another seed. In rev-vdW-DF2 its top was over 0.1 eV lower (about 14% of a typical barrier) in 24, and that much higher in 11. Only 10 of the lower ones were converged saddles that lead to the products, and those were at most 0.5 eV lower.", "As a test of the program alone, VASP made r²SCAN+rVV10 single points on the same structures for 1099 steps of smaller fragments without spin. Its barriers differed from our DFT code's by a mean 0.004 eV (0.6% of their mean size), and by at most 0.03."], "outcome": "The top is a saddle that was converged on DFT's forces, with a negative curvature along its mode. DFT relaxations from its two sides gave the structures before and after it. Those could stop at 0.05 eV/Å, so either may be a shelf and no true minimum.", "top_above_the_reactants_eV": {"rev-vdW-DF2": 0.34, "r²SCAN+rVV10": 0.37, "optB88-vdW": 0.42, "RPBE": 0.48, "range": "0.14 eV, 35% of their mean size (0.08 eV without RPBE)"}, "reaction_energy_eV": {"rev-vdW-DF2": -0.04, "r²SCAN+rVV10": -0.04, "optB88-vdW": 0.04, "RPBE": 0.12, "range": "0.16 eV, of values near zero (0.08 eV without RPBE)", "signs": "differ"}, "rates": {"about": "By transition-state theory, at kT/h over the highest in free energy of the top and the two sides, with no tunnelling, diffusion or count of equivalent paths. Where two fragments meet, a constant is per site, and is to be multiplied by both coverages. The adsorbate's atoms vibrate harmonically on a rigid slab, with imaginary modes and those under 50 cm⁻¹ raised to that, which understates the entropy of what is loosely bound.", "°C": [200, 300, 400], "forward": {"rev-vdW-DF2_zero_point_change_to_the_top_eV": -0.05, "rev-vdW-DF2_prefactor_over_the_top_at_300_°C_per_s": "9.6e+12", "log10_rate_constant_per_s": {"rev-vdW-DF2": [9.8, 10.4, 10.8], "r²SCAN+rVV10": [9.5, 10.2, 10.6], "optB88-vdW": [9.0, 9.7, 10.2], "RPBE": [8.3, 9.2, 9.8], "range": [1.5, 1.2, 1.0], "range_without_RPBE": [0.8, 0.7, 0.6]}}, "backward": {"rev-vdW-DF2_zero_point_change_to_the_top_eV": -0.03, "rev-vdW-DF2_prefactor_over_the_top_at_300_°C_per_s": "1.8e+13", "log10_rate_constant_per_s": {"rev-vdW-DF2": [9.4, 10.1, 10.7], "r²SCAN+rVV10": [9.1, 9.9, 10.5], "optB88-vdW": [9.5, 10.2, 10.7], "RPBE": [9.7, 10.4, 10.9], "range": [0.6, 0.5, 0.4], "range_without_RPBE": [0.4, 0.3, 0.2]}}}, "in_rev-vdW-DF2": {"apart": {"AlH*": "Al to 2 Al and 2 Rh", "Al*": "Al to 2 Al and 2 Rh", "H*": "H to 1 Al and 2 Rh"}, "along_the_path": {"before": {"eV_against_the_top_on_the_structures_mesh": -0.01, "parting_Al1–H2_Å": 1.99, "bonded": "Al to 2 Al and 2 Rh; H to 1 Rh"}, "top": {"eV_against_the_top_on_the_structures_mesh": 0.0, "parting_Al1–H2_Å": 2.19, "bonded": "Al to 2 Al and 2 Rh; H to 1 Rh"}, "after": {"eV_against_the_top_on_the_structures_mesh": -0.26, "parting_Al1–H2_Å": 3.24, "bonded": "Al to 2 Al and 2 Rh; H to 2 Rh"}}, "at_the_top": {"bonds_to_the_slab_Å": {"Al1–Rh(s)": [2.37, 2.45], "Al1–Al(s)": [2.9, 2.92], "H2–Rh(s)": [1.66]}, "bader_charge_e": 0.81, "bader_charges_e": {"Al1": 1.05, "H2": -0.24}, "work_function_eV": {"clean": 5.05, "with_it": 4.65}, "d_band_centre_of_the_bonded_atoms_when_clean_eV": -1.61, "largest_move_of_a_slab_atom_Å": 0.17, "wavenumbers_cm-1": "240i 121 199 267 280 1682", "structure_Å": "Al1 0.00 0.00 1.81; H2 0.93 1.96 1.50; Al(s) -1.77 1.34 -0.09; Al(s) 1.84 -1.21 -0.08; Rh(s) 0.95 1.32 -0.03; Rh(s) -0.82 -1.14 -0.10"}}, "run_times": ["a search for a fragment's poses with the learned potential PET-MAD (66 atoms): 117 s on 16 vCPUs (Intel Xeon).", "a search for a step's saddles with the learned potential PET-MAD (66 atoms): 787 s on 16 vCPUs (Intel Xeon).", "rev-vdW-DF2 search for a saddle and its ends in our DFT code, with the learned potential PET-MAD choosing the steps (66 atoms): 159 s on 16 vCPUs (AMD EPYC).", "rev-vdW-DF2 relaxation of a slab in our DFT code (64 atoms): 21 s on 16 vCPUs (AMD EPYC).", "rev-vdW-DF2 single point on a slab in our DFT code, with a search for lower electronic states, 3 runs (64 to 66 atoms): 12 to 158 s each on 16 vCPUs (AMD EPYC).", "r²SCAN+rVV10 single point on a slab in our DFT code, with a search for lower electronic states, 2 runs (64 to 66 atoms): 55 to 199 s each on 16 vCPUs (AMD EPYC, Intel Xeon).", "optB88-vdW single point on a slab in our DFT code, with a search for lower electronic states, 2 runs (64 to 66 atoms): 19 to 89 s each on 16 vCPUs (AMD EPYC, Intel Xeon).", "RPBE single point on a slab in our DFT code, with a search for lower electronic states, 2 runs (64 to 66 atoms): 16 to 53 s each on 16 vCPUs (AMD EPYC, Intel Xeon).", "searches for saddles and their ends with a learned potential, and not DFT (66 atoms): 13 s on one shared H100.", "rev-vdW-DF2 force constants of an adsorbate by finite differences in our DFT code (66 atoms): 475 s on 16 vCPUs (Intel Xeon)."]}